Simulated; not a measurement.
{"formula": "Y6Si2Bi", "space_group": "Immm", "property": "orbital make-up of the electronic states", "method": {"name": "r²SCAN, with Löwdin's projections of the states", "program": "our DFT code", "known_error": "In our tests on 61 crystals, our DFT code and VASP agreed within 0.05 eV on a centre and 1 point on a share nine times in ten, but another choice of orbitals often changes a share by 10 to 60% of itself, and typically moves a centre by 0.1 eV, or by 0.3 for an early metal's d and 0.7 for a metal's p."}, "notes": ["Our DFT code projects the states on free atoms' orbitals, made orthogonal by Löwdin's method, and our own script averages over energy, so counts and shares are approximate.", "A shell's centre is the mean energy of the middle 80% of its filled states, over all its element's atoms, and its marks are the means around their 10% and 90% points. Its count includes its share of the bonds, so a formally empty shell has one too.", "Energies are from the Fermi level, and states are counted down to −17 eV. A shell may have gaps between its marks, so its centre is a mean and needn't be a level. Weight in a distant band can pull a mark far out, and the centre too.", "Densities of states are of both spins, and are converged to about 5%, except beside narrow peaks and in dips. Those at the Fermi level are averaged over about 0.1 eV, so beside a steep edge they take in its tail.", "The rest of the states lies in shells that aren't named, such as most elements' outer s, or in no orbital, as between the atoms. Most metals' empty p shells aren't projected on, so their neighbours' counts and shares take in part of that weight.", "The d shell of Y is wide enough to take in part of the neighbours' states, so its weight in the filled states and at the Fermi level can be too high.", "These states are calculated without spin–orbit coupling, which would split Bi 6p."], "caution": "The crystal's structure or ground state is in some doubt; see the notes after the results.", "structure": {"cell": {"a": 9.47, "b": 9.559, "c": 10.641}, "sites": [["Y", "8l", 0, 0.2955, 0.2406], ["Y", "8m", 0.2002, 0, 0.1809], ["Y", "8n", 0.2814, 0.3097, 0], ["Si", "4g", 0, 0.128, 0], ["Si", "4i", 0, 0, 0.3856], ["Bi", "2b", 0, 0.5, 0.5], ["Bi", "2d", 0.5, 0, 0.5]], "relaxed_in": "r²SCAN", "starting_structure": "a calculated one from the Alexandria database"}, "values": {"filled_shells": {"Y 4d": {"electrons_per_atom": 2.1, "centre_eV": -1.63, "lower_mark_eV": -5.1, "upper_mark_eV": -0.3}, "Si 3p": {"electrons_per_atom": 3.1, "centre_eV": -2.71, "lower_mark_eV": -5.0, "upper_mark_eV": -1.3}, "Bi 6s": {"electrons_per_atom": 1.6, "centre_eV": -11.56, "lower_mark_eV": -11.7, "upper_mark_eV": -10.5}, "Bi 6p": {"electrons_per_atom": 3.7, "centre_eV": -3.2, "lower_mark_eV": -4.3, "upper_mark_eV": -1.9}}, "states_at_the_fermi_level_per_eV_per_atom": 0.57, "mean_states_per_eV_per_atom_in_ranges_from_the_fermi_level": {"−1.5 to 0 eV": 0.65, "−0.3 to 0 eV": 0.61, "0 to 0.3 eV": 0.69, "0 to 1.5 eV": 0.93}, "shares_at_the_fermi_level_percent": {"Y 4d": 84, "Si 3p": 4, "Bi 6p": 1, "the rest": 10}, "states_at_the_fermi_level_per_eV_per_atom_of_its_element": {"Y 4d": 0.72, "Si 3p": 0.11, "Bi 6s": 0.009, "Bi 6p": 0.076}}, "ground_state": {"method": "r²SCAN", "program": "our DFT code", "energy_above_hull_meV_per_atom": 77, "magnetic_order": "antiferromagnetic", "kind_of_order_is_decided_in_this_method": false}, "notes_on_the_results": {"notes": ["Within 1.5 eV of the Fermi level the density of states, per eV and atom and averaged over about 0.1 eV, is highest (1.12) at +0.95 eV. Within 1.5 eV of the Fermi level it is lowest (0.56) at −1.10 eV.", "The remaining notes are on the crystal's structure and ground state.", "The magnetic order is undecided, since the lowest states are too close to rank with confidence. DFT often gives a metal weak moments that the real one lacks, so this one's may not be real."]}, "run_times": {"this_property": ["Our DFT code, r²SCAN single point with density of states (36 atoms, 75 k-points, 405-point k-mesh for the density of states, spin-polarised): 8.4 min on 16 vCPUs (AMD EPYC)."]}}